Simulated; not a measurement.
{"property": "XPS core-level shifts at a defect", "host": "zinc-blende CdTe", "formula": "CdTe", "space_group": "F-43m", "defect": "In on a site of Cd next to a vacancy of Te", "symbol": "In_Cd–v_Te(+1)", "charge": 1, "series": ["Core-level shifts of In in zinc-blende CdTe", "Core-level shifts of the host's atoms around a guest on a site of Cd next to a vacancy of Te in zinc-blende CdTe"], "method": "Every value is calculated by DFT, and not measured, in the plane-wave PAW program VASP 6.6.1. The cell has 216 sites, on a lattice from r²SCAN in our DFT code, with one mean-value k-point, a cutoff of 320 eV and the PAW files Cd, In_d and Te_GW. The start is the lowest state of this charge in an earlier search of many sites, shapes and spins, in r²SCAN and HSE06. Its relaxation is in the meta-GGA r²SCAN, as a closed shell. That state's bonds, charges and core levels are used to choose at most three atoms, within 5.5 Å of the defect. On that structure, r²SCAN, the screened hybrid HSE06 and the GGA PBEsol give each one's binding energy as the difference of two total energies (ΔSCF), without and with a whole core hole. Its electron leaves the cell, the valence electrons relax, and the atoms and the other core electrons are held. The hole has no spin, and there is no spin–orbit coupling. Such an energy holds a constant of the PAW file, so only its shift is given, from a reference in the same supercell. Our own code aligns each cell with the perfect one by its far atoms' core levels, and takes out the potential of a charged defect's images, as Kumagai and Oba's point charges (Phys. Rev. B 89, 195205) in the crystal's calculated static permittivity. Bader charges are from critic2, with the smooth valence density summed in the whole density's basins, so they can differ from all-electron ones. The warm-ups start from neutral atoms' density, which in a charged cell draws a harmless warning from VASP's mixer (BRMIX).", "definitions": "A positive shift is to a higher binding energy. It's that between two peaks of one sample, with one Fermi level, in the limit of few defects. A defect that moves the Fermi level also moves all the peaks together, which isn't counted. A charged defect's own potential is counted, with no screening by free carriers or by a nearby defect of the other sign. The initial-state part is from the Kohn–Sham core level in the ground state, and the screening part is the rest, which is negative where the electrons screen the hole better than at the reference. The final state is the one that an SCF with a closed shell reached, and there are no satellites, widths or intensities. Few atoms lie beside a dilute defect, so a shift doesn't show that its peak could be seen. A small v is a vacancy.", "lab_check": "This method missed its lab check, whose mark was a mean miss of 25%. On 36 shifts of a host's atom with one or two known bonds changed, r²SCAN's mean miss was 0.63 eV, or 56% of the measured shifts' mean size (59% in HSE06 and 52% in PBEsol). Of the 34 that were measured at 0.3 eV or more, it gave 33 the right sign and 1 almost no shift, but it gave the smaller shift of Si–H in silicon the wrong sign. All are lines of O, C, Si, Ge or As, so no metal's line was checked, and none was measured at a lone defect in a bulk crystal. They are of the same bond at a surface, at an interface or in a film, where its strain, screening and charge differ. Our shift was too large in 13 of the 14 where our defect was charged (mostly O–H), and too small in 15 of the 22 where it was neutral. On 6 shifts between two forms of a guest, mostly in heavily doped or implanted samples, r²SCAN's mean miss was 2.55 eV (89%), with every sign right. Most of that miss is from two shifts in SiO₂ between forms of opposite charge, which it made about 2.5 times too large.", "known_error": "In our tests in r²SCAN, a cell about twice as large moved 35 shifts at 16 charged defects by a mean 0.02 eV (1.5% of their mean size) and at most 0.08, and 12 shifts at 6 neutral ones by a mean 0.04 eV (6%) and at most 0.15, at a deep defect in silicon. A cutoff of 600 eV with harder PAW files for the light elements moved 20 shifts by a mean 0.01 eV (0.7%). Like atoms' core levels in the perfect cells differ by up to 0.04 eV, and mostly by under 0.01, so a shift of under 0.1 eV means little. Searching 61 defects again, with three times the random moves, found a lower state at 7 of their 183 stable charges (4%).", "lines": [{"line": "In 3d", "atom": "In1", "which": "the defect's own In", "neighbours_in_r²SCAN": "3 Te at 3.11 Å", "Bader_charge_in_r²SCAN_e": 0.43, "against": "the line of In_Cd(+1) in the same crystal", "shift_eV": {"r²SCAN": -0.74, "HSE06": -0.74, "PBEsol": -0.65}, "agreement_between_methods": "The three methods agree on the sign. They span 0.09 eV, or 13% of their mean size.", "parts_in_r²SCAN_eV": {"initial_state": -1.03, "screening": 0.29}, "alignment_and_images_included_in_r²SCAN_eV": -0.05, "reference_sites_in_r²SCAN": [{"neighbours": "4 Te at 2.83 Å", "Bader_charge_e": 0.83}]}, {"line": "Te 3d", "atom": "Te4", "which": "the Te whose bonds the defect changes most, or one of several such, which is on or near a site of its own, 3.1 Å from the nearest part of the defect", "neighbours_in_r²SCAN": "3 Cd at 2.81 to 2.84 Å and 1 In at 3.11 Å", "Bader_charge_in_r²SCAN_e": -0.62, "against": "the line of Te in the perfect crystal", "shift_eV": {"r²SCAN": 0.03, "HSE06": 0.02, "PBEsol": 0.04}, "agreement_between_methods": "The three methods agree that it's within 0.1 eV of zero. They span 0.02 eV.", "parts_in_r²SCAN_eV": {"initial_state": 0.07, "screening": -0.04}, "alignment_and_images_included_in_r²SCAN_eV": 0.15, "reference_sites_in_r²SCAN": [{"neighbours": "4 Cd at 2.84 Å", "Bader_charge_e": -0.6}]}, {"line": "Cd 3d", "atom": "Cd7", "which": "the Cd whose bonds the defect changes most, or one of several such, which is on or near a site of its own, 3.5 Å from the nearest part of the defect", "neighbours_in_r²SCAN": "3 Te at 2.76 to 2.77 Å", "Bader_charge_in_r²SCAN_e": 0.57, "against": "the line of Cd in the perfect crystal", "shift_eV": {"r²SCAN": 0.69, "HSE06": 0.73, "PBEsol": 0.65}, "agreement_between_methods": "The three methods agree on the sign. They span 0.08 eV, or 12% of their mean size.", "parts_in_r²SCAN_eV": {"initial_state": 0.64, "screening": 0.05}, "alignment_and_images_included_in_r²SCAN_eV": 0.15, "reference_sites_in_r²SCAN": [{"neighbours": "4 Te at 2.84 Å", "Bader_charge_e": 0.6}]}], "structure_in_r²SCAN": {"shape": "One In lies 0.92 Å from a 4-fold site of Cd, with 3 Te at 3.11 Å. A 4-fold site of Te is empty, 1.92 Å from the In.", "largest_force_eV_per_Å": 0.03, "triplet_above_the_closed_shell_at_this_structure_and_k_point_eV": 1.65, "nearest_and_most_shifted_atoms": {"columns": "atom, x, y and z (Å from the defect's middle), Bader charge (e), and initial-state shift (eV; Cd 3d, In 3d and Te 3d) from its own site in the perfect crystal, or for one of the defect's own atoms from its reference", "rows": ["In1 0.552 0.554 -0.554 +0.43 -1.03", "Te2 -0.451 2.635 -2.635 -0.62 +0.07", "Te3 2.634 -0.455 -2.635 -0.62 +0.07", "Te4 2.634 2.635 0.455 -0.62 +0.07", "Cd5 -2.530 -2.529 -1.463 +0.56 +0.63", "Cd6 -2.530 1.464 2.530 +0.56 +0.63", "Cd7 1.468 -2.537 2.536 +0.57 +0.64", "Te8 -3.847 -0.588 3.850 -0.59 +0.40", "Te9 -3.848 -3.849 0.588 -0.59 +0.40", "Te10 -0.586 -3.853 3.852 -0.59 +0.40", "Te11 -0.487 2.771 3.850 -0.58 +0.35", "Te12 -0.487 -3.850 -2.771 -0.58 +0.35", "Te13 2.775 -0.489 3.851 -0.58 +0.35", "Te14 2.774 -3.852 0.489 -0.58 +0.35", "Te15 -3.850 -0.488 -2.773 -0.58 +0.34", "Te16 -3.850 2.773 0.488 -0.58 +0.34"]}, "references": {"In_Cd(+1)": "One In lies on a 4-fold site of Cd, with 4 Te at 2.83 Å."}, "primitive_cell_Å": ["3.2787 -3.2787 0.0000", "-3.2787 0.0000 -3.2787", "3.2787 3.2787 0.0000"], "supercell_matrix": [[-3, -6, -3], [-3, 0, 3], [-3, 0, -3]], "nearest_image_Å": 19.7}, "run_times": ["r²SCAN relaxation in VASP, with core levels and a triplet's single point, 2 runs (215 to 216 atoms): 1,960 to 3,248 s each on 16 vCPUs (Intel Xeon).", "r²SCAN relaxation of the perfect cell in VASP, with core levels (216 atoms): 1,719 s on 16 vCPUs (AMD EPYC).", "r²SCAN single point in VASP, and its Bader charges in critic2, 3 runs (215 to 216 atoms): 1,212 to 2,111 s each on 16 vCPUs (AMD EPYC, Intel Xeon).", "r²SCAN single points without a core hole and with each, in VASP, from a semilocal warm-up, 4 runs (215 to 216 atoms): 1,744 to 6,383 s each on 16 vCPUs (Intel Xeon).", "HSE06 single point without a core hole, in VASP, from a semilocal warm-up, 3 runs (215 to 216 atoms): 5,432 to 6,989 s each on 16 vCPUs (AMD EPYC, Intel Xeon).", "HSE06 single point with a core hole, in VASP, from a semilocal warm-up, 6 runs (215 to 216 atoms): 4,794 to 8,454 s each on 16 vCPUs (AMD EPYC, Intel Xeon).", "PBEsol single points without a core hole and with each, in VASP, from a semilocal warm-up, 4 runs (215 to 216 atoms): 1,020 to 5,220 s each on 16 vCPUs (AMD EPYC, Intel Xeon).", "PBEsol single point without a core hole, in VASP, from a semilocal warm-up (216 atoms): 646 s on 16 vCPUs (Intel Xeon)."]}